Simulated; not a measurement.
{"formula": "Tb4PdGa12", "space_group": "Im-3m", "property": "relaxed structure and formation energy", "method": {"name": "r²SCAN", "program": "our DFT code", "known_error": "On compounds of trivalent lanthanides with 4f in the core in our tests, it missed measured volumes by 1.5% and five formation enthalpies by 0.1 eV per atom on average. Its competing phases and elements may have used one too. Put on one zero, their energies agreed within 0.13 meV per atom in nine of ten, but about one magnetic run in fifty ended in another state."}, "notes": ["A learned potential took the relaxation's first steps, and DFT finished it. No distortion of lower symmetry was looked for, except any that an order of spins or orbitals brings, so the crystal may be unstable against one.", "The hull is built from a list of measured and predicted phases of these elements, in the same method. Most of those were relaxed by a learned potential and then loosely by DFT, which in a few left the potential's cell as it was.", "The states at the Fermi level are averaged over about 0.1 eV.", "A label such as Ga1 counts that element's sites, in the structure's order.", "Our list of phases has no other structure of this formula, so none was compared.", "Tb is calculated as trivalent, with its 4f electrons held in the core, so their moment and levels are left out. Its PAW file is pslibrary's, regenerated with an added f projector that was set by agreement with VASP.", "Holding 4f in the core leaves false steps in formation energy from one lanthanide to the next. The energy above the hull mostly cancels these steps. A frozen 4f shell overstates the lanthanides' contraction. In our r²SCAN tests against measured cells, insulators' volumes were typically 2% too large with Pr or Nd and 1 to 2% too small with Dy to Tm, against 0.5% too large with Y, La or Lu."], "structure": {"cell": {"a": 8.578}, "sites": [["Tb", "8c", 0.25, 0.25, 0.25], ["Pd", "2a", 0, 0, 0], ["Ga", "12d", 0.25, 0, 0.5], ["Ga", "12e", 0.2975, 0, 0]], "relaxed_in": "r²SCAN", "before_relaxation": {"source": "a calculated one from the Materials Project", "space_group": "Im-3m", "cell": {"a": 8.579}, "sites": [["Tb", "8c", 0.25, 0.25, 0.25], ["Pd", "2a", 0, 0, 0], ["Ga", "12d", 0.25, 0, 0.5], ["Ga", "12e", 0.2973, 0, 0]]}}, "values": {"formation_energy_eV_per_atom": -0.664, "energy_above_hull_meV_per_atom": 0, "band_gap_eV": 0.0, "states_at_fermi_level_per_eV_per_atom": 0.19, "unenhanced_sommerfeld_coefficient_mJ_per_K2_per_mol_of_atoms": 0.45, "density_g_per_cm3": 8.31, "volume_Å3_per_atom": 18.56, "magnetic_order_without_4f_moments": "none", "dimensions_of_bonding": 3, "is_polar": false, "nearest_neighbours_Å": {"Pd–Ga": 2.55, "Ga–Ga": 2.76, "Tb–Ga": 3.03}, "neighbours": {"Tb": "12 Ga (6 at 3.03 and 6 at 3.06 Å) [cuboctahedron]", "Pd": "6 Ga at 2.55 Å [octahedron]", "Ga1": "8 Ga (4 at 2.76 and 4 at 3.03 Å) and 4 Tb at 3.03 Å [cuboctahedron]", "Ga2": "1 Pd at 2.55 Å, 4 Ga at 2.76 Å and 4 Tb at 3.06 Å"}, "shortest_distances_of_other_pairs_Å": {"Tb–Pd": 3.71}, "lowest_mixture_of_other_formulas": [{"formula": "Tb4Pd3Ga16", "space_group": "P4/mmm", "share_of_atoms": 0.451, "formation_energy_eV_per_atom": -0.624, "structure_is_from": "Alexandria"}, {"formula": "TbGa3", "space_group": "P6_3/mmc", "share_of_atoms": 0.314, "formation_energy_eV_per_atom": -0.602, "structure_is_from": "the Materials Project"}, {"formula": "TbGa2", "space_group": "P6/mmm", "share_of_atoms": 0.235, "formation_energy_eV_per_atom": -0.785, "structure_is_from": "the Materials Project"}], "energy_above_that_mixture_meV_per_atom": -8}, "measured": ["The measured magnetic order is antiferromagnetic, by magnetic measurements, on a single crystal, at low temperature (Williams et al., Journal of Solid State Chemistry, 2005). The calculation holds the 4f electrons of Tb in the core, and so leaves out their moments.", "The measured Néel temperature is 16 K, by magnetic measurements, on a single crystal (Williams et al., Journal of Solid State Chemistry, 2005). The calculation holds the 4f electrons of Tb in the core, and so leaves out their moments.", "A real order can be non-collinear, or repeat over a longer distance than any of the few arrangements that are calculated."], "notes_on_the_results": {"notes": ["The formation energy is relative to hcp Tb (taken without spin, though weak 5d moments would lower it by about 20 meV per atom), fcc Pd (ferromagnetic in r²SCAN, unlike the real metal; the moments lower it by about 10 meV per atom) and α-Ga.", "The relaxed crystal is itself among the listed phases, one from the Materials Project, and the Materials Project or the COD lists a sample in its space group.", "No moments survive from a start with parallel spins."]}, "run_times": {"relaxation_and_ground_state": ["The learned potential PET-OMat, first guess at the structure, which DFT may not use (17 atoms): 7 s on 4 vCPUs (Intel Xeon).", "Our DFT code, r²SCAN single point, 4 runs (17 atoms): from 9 s (5×5×5 k-mesh, light settings) to 32 s (7×7×7 k-mesh) on 4 vCPUs (AMD EPYC), summing to 69 s.", "Our DFT code, r²SCAN relaxation (17 atoms, 5×5×5 k-mesh, 5 steps): 9 s on 16 vCPUs (AMD EPYC).", "Our DFT code, r²SCAN single point with band energies (17 atoms, 6×6×6 k-mesh, bands at 47 k-points): 12 s on 16 vCPUs (AMD EPYC).", "Together these used 11 vCPU-minutes."]}}